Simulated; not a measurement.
{"step": "Mo(C6H6)2* → Mo(cyclo[CCHCHCHCHCH])(C6H6)* + H*", "abbreviations": {"C6H6": "benzene, C6H6"}, "face": "tetragonal MoSi₂(112)", "about": "Part of a network of reactions for the thermal atomic layer deposition of MoSi2 on itself. The slab was cut from the crystal at rev-vdW-DF2's lattice (a = 3.215, c = 7.867 Å), and is 8.3 Å thick, with its lowest 57% of atoms held and Si outermost. In rev-vdW-DF2 it had the lowest surface energy of 19 endings of 9 low-index faces that aren't polar, each in its smallest cell, at chemical potentials midway between those of the film's equilibria with its two neighbouring solids. In rev-vdW-DF2's tests of this slab with Cl, CO and an adatom, a finer k-mesh than the energies' moved an energy of adsorption by up to 0.02 eV (1.8%), a wider cell (where the site was the same) by 0.03 eV (2.3%), and more held layers by 0.09 eV (7.4%), where the percentages are of those energies' mean size. Its outer atoms shift off their symmetric places, in patterns that lie within 0.02 eV a cell of one another. The film is taken to be this form of the crystal, though it may grow in another, or be amorphous.", "method": "Plane-wave PAW DFT in our DFT code. rev-vdW-DF2 made the structures and vibrations, from starts that learned potentials proposed, and r²SCAN+rVV10, optB88-vdW and RPBE are single points on those structures. optB88-vdW is close kin to rev-vdW-DF2, so their agreement shows little, and RPBE has no dispersion, so it binds large fragments too weakly. A star marks what is adsorbed. Each fragment is alone in its cell on a clean face, where a film that grows is crowded and rough. Energies are electronic, with no zero-point energy unless they say so. The slab is Mo32Si80, with its lowest 64 atoms held, in a cell of 1.65 nm² by 27.5 Å, with a dipole correction. Its k-mesh is 2×2 shifted for structures and 2×2 shifted for energies, which are extrapolated from a Gaussian smearing of 0.2 eV. Each energy had a search for lower electronic states. rev-vdW-DF2's also tested for a magnet, and the other methods have spin only where it found one. Wavenumbers are with the slab held still, so by the reduced mass the stretch of a bond to one of its atoms is too low, by up to about half where that atom is much the lighter. Reactants and products are each at their lowest found, and apart, from runs that aren't among those timed here. For a metal complex that any cycle doses, a whole silane, H2, O2, O3 and N2O, that is only among the forms in which it lands from the gas. Free molecules and solids were relaxed in rev-vdW-DF2 too, in cells and meshes of their own, and each method has one cutoff for them and the slab. Atoms count as bonded within 1.22 times the sum of their covalent radii plus 0.1 Å, and hollows of different stacking aren't told apart.", "search": "The learned potential PET-MAD began 18 scans and 40 guesses with the bonds half made, and refined the lowest, which it also tried at 24 other places. Another learned potential climbed from 32 copies of the lowest tops. A second search began from a low pose of Mo(C6H6)2* that DFT had relaxed. DFT tried 4 of the lowest paths, and a lower one may exist. Moves between sites and conformers are taken to be faster than the step. One calculator jumped between all these structures, which is the likely cause of any warning on its trajectory's energy.", "known_errors": ["Against 15 barriers of small molecules on Ru, Rh, Ir and NiAl, derived from measurements (three are those of functionals that match molecular beams, one of them RPBE), the mean absolute error was 0.41 eV (46% of the mean size) in rev-vdW-DF2, 0.50 (55%) in r²SCAN+rVV10, 0.35 (39%) in optB88-vdW and 0.16 (18%) in RPBE. On average rev-vdW-DF2 put the 7 from the gas 0.56 eV (77%) too low, the 5 splittings on the surface 0.29 eV (31%) too low and the 3 recombinations 0.28 eV (22%) too high. In rev-vdW-DF2, 29 differences between them of over 0.2 eV (0.87 on average) were 58% off, and 86% had the right sign. So rev-vdW-DF2 missed our pass mark (0.2 eV and 25%, with differences under 50% off and 85% right in sign). RPBE met it. Trends between faces are barely tested. No measured case had a halogen, a precursor or a large ligand, or was on Mo or a silicide.", "In all 26 whole reactions that were checked against tabulated enthalpies (of metal halides, carbonyls and RuO₄), all four methods put the way from the gaseous precursor to the film too far uphill, by a mean 1.6 to 1.9 eV a molecule (47% to 57% of the mean size). Their spread doesn't show this error, and how it's shared among the steps is unknown.", "A random 162 steps were searched again on PET-MAD alone, about three times as hard and from another seed. In rev-vdW-DF2 its top was over 0.1 eV lower (about 14% of a typical barrier) in 24, and that much higher in 11. Only 10 of the lower ones were converged saddles that lead to the products, and those were at most 0.5 eV lower.", "As a test of the program alone, VASP made r²SCAN+rVV10 single points on the same structures for 1099 steps of smaller fragments without spin. Its barriers differed from our DFT code's by a mean 0.004 eV (0.6% of their mean size), and by at most 0.03."], "outcome": "On the lowest proposed path DFT found no saddle, and its start relaxed straight to the products. The top is no stationary point: DFT relaxed it with its reacting coordinates held where PET-MAD's path was highest, and with springs on any other bond within the adsorbate that was about to part. Its distances from the slab were held too, as a first relaxation slid away from that point or was otherwise unsound.", "top_above_the_reactants_eV": {"rev-vdW-DF2": 0.56, "r²SCAN+rVV10": 0.47, "optB88-vdW": 0.62, "RPBE": 0.61, "range": "0.15 eV, 27% of their mean size (0.15 eV without RPBE)"}, "top_above_the_free_molecule_eV": {"rev-vdW-DF2": -0.48, "r²SCAN+rVV10": -0.64, "optB88-vdW": -0.53, "RPBE": 0.78, "range": "1.42 eV, 234% of their mean size (0.16 eV without RPBE)", "signs": "differ, but only by RPBE's"}, "reaction_energy_eV": {"rev-vdW-DF2": -1.95, "r²SCAN+rVV10": -2.23, "optB88-vdW": -2.04, "RPBE": -1.79, "range": "0.44 eV, 22% of their mean size (0.28 eV without RPBE)", "signs": "agree"}, "rates": {"about": "By transition-state theory, at kT/h over the highest in free energy of the top and the two sides, with no tunnelling, diffusion or count of equivalent paths. Where two fragments meet, a constant is per site, and is to be multiplied by both coverages. The adsorbate's atoms vibrate harmonically on a rigid slab, with imaginary modes and those under 50 cm⁻¹ raised to that, which understates the entropy of what is loosely bound.", "°C": [200, 300, 400], "forward": {"rev-vdW-DF2_zero_point_change_to_the_top_eV": -0.14, "rev-vdW-DF2_prefactor_over_the_top_at_300_°C_per_s": "2.3e+12", "log10_rate_constant_per_s": {"rev-vdW-DF2": [7.8, 8.7, 9.3], "r²SCAN+rVV10": [8.8, 9.5, 10.0], "optB88-vdW": [7.2, 8.2, 8.8], "RPBE": [7.3, 8.3, 8.9], "range": [1.6, 1.3, 1.2], "range_without_RPBE": [1.6, 1.3, 1.2]}}, "backward": {"rev-vdW-DF2_zero_point_change_to_the_top_eV": 0.0, "rev-vdW-DF2_prefactor_over_the_top_at_300_°C_per_s": "4.3e+11", "log10_rate_constant_per_s": {"rev-vdW-DF2": [-15.1, -10.5, -7.2], "r²SCAN+rVV10": [-17.0, -12.1, -8.6], "optB88-vdW": [-16.7, -11.8, -8.3], "RPBE": [-13.8, -9.4, -6.3], "range": [3.2, 2.7, 2.3], "range_without_RPBE": [1.9, 1.6, 1.4]}}, "from_the_gas": {"about": "Of an ideal gas that is trapped at every collision, and then either leaves or takes this step, on 15 sites a nm².", "collisions_per_site_and_s_at_10_Pa": [5100.0, 4600.0, 4300.0], "log10_chance_per_collision": {"rev-vdW-DF2": [-0.1, -0.3, -0.6], "r²SCAN+rVV10": [0.0, 0.0, -0.1], "optB88-vdW": [0.0, -0.1, -0.4], "RPBE": [-12.6, -11.1, -10.0], "range": [12.6, 11.1, 9.9], "range_without_RPBE": [0.1, 0.3, 0.5]}}}, "in_rev-vdW-DF2": {"apart": {"Mo(C6H6)2*": "no bond to the slab", "Mo(cyclo[CCHCHCHCHCH])(C6H6)*": "Mo to 2 Mo and 5 Si; C to 1 Si", "H*": "H to 1 Si"}, "along_the_path": {"top": {"eV_against_the_top_on_the_structures_mesh": 0.0, "parting_C8–H9_Å": 1.49, "bonded": "C to 1 Si"}, "after": {"eV_against_the_top_on_the_structures_mesh": -0.34, "parting_C8–H9_Å": 2.16, "bonded": "C to 1 Si"}}, "at_the_top": {"bonds_to_the_slab_Å": {"C8–Si(s)": [1.91]}, "own_bonds_Å": {"Mo1–C2": 2.29, "Mo1–C4": 2.3, "C2–C4": 1.42, "Mo1–C6": 2.3, "C4–C6": 1.41, "Mo1–C8": 2.26, "C6–C8": 1.44, "Mo1–H9": 1.75, "Mo1–C10": 2.29, "C8–C10": 1.45, "Mo1–C12": 2.31, "C2–C12": 1.42, "C10–C12": 1.41, "Mo1–C14": 2.34, "Mo1–C16": 2.31, "C14–C16": 1.43, "Mo1–C18": 2.32, "C16–C18": 1.42, "Mo1–C20": 2.31, "C18–C20": 1.42, "Mo1–C22": 2.26, "C20–C22": 1.42, "Mo1–C24": 2.31, "C14–C24": 1.41, "C22–C24": 1.43}, "bader_charge_e": -0.04, "bader_charges_e": {"Mo1": 1.09, "C2": -0.12, "C4": -0.1, "C6": -0.1, "C8": -0.63, "C10": -0.1, "C12": -0.09, "C14": -0.09, "C16": -0.11, "C18": -0.09, "C20": -0.11, "C22": -0.12, "C24": -0.1}, "work_function_eV": {"clean": 4.59, "with_it": 2.85}, "largest_move_of_a_slab_atom_Å": 0.08, "wavenumbers_cm-1": "286i 27 33 36 60 90 106 155 187 203 290 314 340 350 373 399 404 413 438 549 579 588 616 626 628 656 706 774 794 839 856 866 881 888 910 916 923 951 962 966 978 990 995 1008 1025 1034 1117 1124 1128 1130 1138 1244 1312 1336 1363 1404 1406 1411 1424 1446 1465 1479 1494 1679 3040 3055 3058 3071 3083 3085 3093 3093 3100 3103 3110", "structure_Å": "Mo1 0.00 0.00 3.63; C2 1.97 -0.24 4.78; H3 2.06 -0.33 5.87; C4 1.97 1.05 4.18; H5 2.11 1.94 4.79; C6 1.79 1.17 2.79; H7 1.75 2.16 2.33; C8 1.53 0.02 1.97; H9 0.04 0.12 1.88; C10 1.59 -1.28 2.60; H11 1.39 -2.17 1.99; C12 1.79 -1.40 3.99; H13 1.79 -2.39 4.45; C14 -2.09 0.75 2.90; H15 -2.30 1.22 1.93; C16 -2.12 -0.67 3.01; H17 -2.38 -1.28 2.14; C18 -1.81 -1.32 4.24; H19 -1.88 -2.40 4.32; C20 -1.44 -0.52 5.35; H21 -1.15 -1.00 6.29; C22 -1.34 0.89 5.22; H23 -1.01 1.50 6.07; C24 -1.69 1.54 4.00; H25 -1.65 2.62 3.91; Si(s) 1.49 0.10 0.06"}}, "notes": ["Mo(C6H6)2* is taken as it lands from the gas, with no full bond from its Mo to the slab. A form with one may be much lower, and may be the one in which it lands on another face.", "Whatever has over nine atoms other than H is in a wider cell than the rest. Each energy is taken against its own cell's clean slab.", "In RPBE the reactant lies above the free molecule at this structure, so that method's rates here mean little."], "run_times": ["a search for a fragment's poses with the learned potential PET-MAD (137 atoms): 1,403 s on 16 vCPUs (AMD EPYC).", "a search for a step's saddles with the learned potential PET-MAD, 2 runs (137 atoms): 3,049 to 3,931 s each on 16 vCPUs (AMD EPYC, Intel Xeon).", "rev-vdW-DF2 search for a saddle and its ends in our DFT code, with the learned potential PET-MAD choosing the steps, 4 runs (137 atoms): 361 to 16,523 s each on 16 vCPUs (AMD EPYC, Intel Xeon).", "rev-vdW-DF2 relaxation of a slab in our DFT code (112 atoms): 64 s on 16 vCPUs (AMD EPYC).", "rev-vdW-DF2 single point on a slab in our DFT code, with a search for lower electronic states, 3 runs (112 to 137 atoms): 41 to 309 s each on 16 vCPUs (AMD EPYC, Intel Xeon).", "r²SCAN+rVV10 single point on a slab in our DFT code, with a search for lower electronic states, 2 runs (112 to 137 atoms): 120 to 375 s each on 16 vCPUs (AMD EPYC, Intel Xeon).", "optB88-vdW single point on a slab in our DFT code, with a search for lower electronic states, 2 runs (112 to 137 atoms): 40 to 141 s each on 16 vCPUs (AMD EPYC, Intel Xeon).", "RPBE single point on a slab in our DFT code, with a search for lower electronic states, 2 runs (112 to 137 atoms): 26 to 36 s each on 16 vCPUs (AMD EPYC).", "searches for saddles and their ends with a learned potential, and not DFT (137 atoms): 21 s on one shared H100.", "rev-vdW-DF2 relaxation of a held top in our DFT code, with the learned potential PET-MAD choosing the steps (137 atoms): 115 s on 16 vCPUs (AMD EPYC).", "rev-vdW-DF2 force constants of an adsorbate by finite differences in our DFT code, 5 runs (137 atoms): 643 to 1,677 s each on 16 vCPUs (AMD EPYC, Intel Xeon)."]}